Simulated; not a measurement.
{"formula": "Ge(SO4)2", "space_group": "C2/c", "property": "lattice thermal conductivity", "of": {"temperature_K": 300}, "method": {"name": "the phonons' Boltzmann equation with three-phonon, four-phonon and isotope scattering, and wave-like tunnelling between branches, on forces from r²SCAN+rVV10", "program": "The DFT code, phono3py 4.13 and FourPhonon 1.3, with our own scripts for the force constants", "known_error": "In our test of r²SCAN+rVV10 near 300 K on 14 crystals of layers or chains, and none of molecules, it was typically a factor of 1.4 from the measured value, and mostly too high."}, "notes": ["The crystal is taken as perfectly ordered, and any mixing of its elements on one kind of site, as in a solid solution, would usually lower the conductivity, and greatly if their masses differ widely.", "The conductivity is a mean over directions, for the perfect lattice as it is at 0 K, whether or not that survives to this temperature.", "The force constants were fitted to the forces in 70 randomly displaced supercells, with Born charges found by perturbation theory with r²SCAN.", "Across weak bonds the value is the least sure: in three layered crystals, other random supercells moved it by 11 to 24%, and the ratio of the best direction to the worst by up to 37%.", "The strongest bonds set the cubic forces' share, which says little of a loosely held atom.", "The carriers' medians are weighted by the heat that each mode carries, and that of the free path needn't be the product of the other two. These medians follow whichever modes still carry the heat, so more scattering can raise them.", "The carriers' speed along a direction is only its part that way, and the figures that name no direction are of the mean.", "Branches are counted from the lowest at each wavevector.", "The phonons' mesh has 350 wavevectors, and a listed mode's share of the heat is that of all its equivalent wavevectors together. The modes nearest Γ also stand for the longer waves that the mesh misses, so their shares, and those of the lowest frequencies, depend on the mesh. The four-phonon rates are sampled at random, so the lifetime and share of a mode that is scattered mostly that way can be far off.", "Tunnelling between branches is in the conductivity, and is left out of the shares of the heat and of the medians.", "An element's sites are numbered in the order in which the structure lists them.", "Wavevectors q are in the reciprocal axes of the conventional cell.", "The remaining notes are on the crystal's structure and ground state.", "The gap in r²SCAN+rVV10 is typically 20 to 30% too narrow, by our tests."], "structure": {"cell": {"a": 12.419, "b": 6.694, "c": 8.568, "beta": 127.56}, "sites": [["Ge", "4e", 0, 0.0124, 0.25], ["S", "8f", 0.0892, 0.2385, 0.5446], ["O", "8f", 0.0532, 0.2194, 0.1474], ["O", "8f", 0.0869, 0.1871, 0.7147], ["O", "8f", 0.1536, 0.0632, 0.511], ["O", "8f", 0.1535, 0.4249, 0.5804]], "relaxed_in": "r²SCAN+rVV10", "starting_structure": "a calculated one from the Alexandria database"}, "values": {"conductivity_W_per_m_K": 2.9, "conductivity_by_axis_W_per_m_K": {"a": 3.0, "b": 1.0, "c": 6.9}, "principal_conductivities_W_per_m_K": [0.72, 1.0, 6.9], "isotopically_pure_conductivity_W_per_m_K": 2.9, "conductivity_in_100_nm_grains_W_per_m_K": 2.3, "conductivity_by_axis_within_one_100_nm_grain_W_per_m_K": {"a": 2.4, "b": 0.84, "c": 5.6}, "frequency_below_which_heat_is_carried_in_100_nm_grains_cm-1": {"50%": 64, "90%": 234}, "percent_of_heat_by_the_lowest_three_branches_in_100_nm_grains": 56, "lattice_thermal_diffusivity_mm2_per_s": 1.4, "isochoric_heat_capacity_MJ_per_m3_K": 2.0, "heat_carriers": {"median_free_path_nm": 13, "median_speed_km_per_s": 2.6, "median_lifetime_ps": 4.9, "percent_of_heat_capacity_that_carries_half_the_heat": 1.8}, "heat_carriers_along_the_best_direction": {"median_speed_km_per_s": 2.8, "median_lifetime_ps": 4.2, "percent_of_heat_capacity_that_carries_half_the_heat": 1.5}, "heat_carriers_along_the_worst_direction": {"median_speed_km_per_s": 1.4, "median_lifetime_ps": 8.5, "percent_of_heat_capacity_that_carries_half_the_heat": 0.27}, "frequency_below_which_heat_is_carried_cm-1": {"50%": 58, "90%": 190}, "percent_of_heat_by_frequency_cm-1": {"0 to 50": 30, "50 to 100": 45, "100 to 150": 13, "150 to 200": 3, "200 to 250": 2, "250 to 300": 2, "300 to 350": 2, "over 350": 4}, "percent_of_heat_by_branch": {"1": 13, "2": 14, "3": 36, "4": 5, "5": 3, "6": 4, "7 to 66": 25}, "modes_that_carry_the_most_heat": [{"branch": 3, "at": "q = (0, 0, 1/5)", "equivalent_wavevectors": 2, "frequency_cm-1": 52, "speed_km_per_s": 6.1, "lifetime_ps": 24, "percent_of_heat": 4.9}, {"branch": 3, "at": "q = (1/5, 0, −1/5)", "equivalent_wavevectors": 2, "frequency_cm-1": 52, "speed_km_per_s": 6.5, "lifetime_ps": 17, "percent_of_heat": 4.5}, {"branch": 3, "at": "q = (1/5, 1/7, −1/5)", "equivalent_wavevectors": 4, "frequency_cm-1": 53, "speed_km_per_s": 5.9, "lifetime_ps": 9.4, "percent_of_heat": 3.4}, {"branch": 3, "at": "q = (0, 1/7, 1/5)", "equivalent_wavevectors": 4, "frequency_cm-1": 53, "speed_km_per_s": 5.7, "lifetime_ps": 8.4, "percent_of_heat": 2.6}, {"branch": 3, "at": "q = (2/5, 0, −1/5)", "equivalent_wavevectors": 2, "frequency_cm-1": 58, "speed_km_per_s": 5.9, "lifetime_ps": 10, "percent_of_heat": 1.7}, {"branch": 3, "at": "q = (2/5, 1/7, −1/5)", "equivalent_wavevectors": 4, "frequency_cm-1": 58, "speed_km_per_s": 5.2, "lifetime_ps": 6.1, "percent_of_heat": 1.4}, {"branch": 2, "at": "q = (1/5, 0, −1/5)", "equivalent_wavevectors": 2, "frequency_cm-1": 20, "speed_km_per_s": 2.6, "lifetime_ps": 28, "percent_of_heat": 1.3}, {"branch": 3, "at": "q = (0, 1/7, 0)", "equivalent_wavevectors": 2, "frequency_cm-1": 20, "speed_km_per_s": 2.8, "lifetime_ps": 28, "percent_of_heat": 1.2}], "heat_capacity_weighted_anharmonic_linewidth_percent_of_frequency": 2.8, "cubic_forces_at_classical_thermal_displacements_percent_of_harmonic": 12, "four_phonon_percent_of_heat_carrying_phonons_scattering": 20, "tunnelling_percent_of_conductivity": 8}, "ground_state": {"method": "r²SCAN+rVV10", "program": "dft", "energy_above_hull_meV_per_atom": 67, "magnetic_order": "none"}, "notes_on_the_results": {"notes": ["The direction of the lowest principal value lies 1° from the normal to b and c.", "The conductivity would be 31% higher without four-phonon scattering, and 2% lower in the relaxation-time approximation.", "Our own correction for the longest sound waves, which phono3py's mesh samples poorly, gives 11% of the conductivity.", "The grains' walls are taken to scatter every phonon. The conductivity in grains includes 0.22 W/(m K) of tunnelling, which was calculated again with the walls' scattering added to the modes' widths. The values by axis within one grain include tunnelling.", "Tunnelling isn't calculated again for the mean values without four-phonon scattering and with one isotope of each element, but is held at 0.22 W/(m K).", "By the fitted force constants, the lowest optical mode at Γ is 70 cm⁻¹, with 71% of its kinetic energy on O (40% on O4 and 11% on O3) and 27% on S; and the lowest mode of the waves that double the cell, at the zone-boundary point q = (1, 0, 0), is 25 cm⁻¹, moving the atoms mostly along b, with 49% of its kinetic energy on O (13% on O3 and 13% on O4), 26% on Ge and 25% on S. Under 40 cm⁻¹ the fit can be off by tens of cm⁻¹, and can hide a weak instability. A mode can be low because its atoms are heavy, so these shares needn't show which atom is held most loosely.", "A separate calculation of its harmonic spectrum, by frozen waves, found no imaginary mode at its own wavevectors.", "The remaining notes are on the crystal's structure and ground state.", "The crystal lies 67 meV per atom above another structure of this formula, one from our own calculations in space group P-3, whose strongest bonds, judged by their lengths, form layers."]}, "run_times": {"this_property": ["Drawing of randomly displaced supercells: 3 s on 4 vCPUs (AMD EPYC).", "r²SCAN+rVV10 single point, 74 runs: from 5 s (66 atoms, 4 k-points) to 23 s (110 atoms, 2×2×2 k-mesh) on 16 vCPUs (AMD EPYC), summing to 15 min.", "r²SCAN DFPT permittivity and Born charges with their ground state (22 atoms, 36 k-points, further k-points of its own for the field's response): 32 s on 4 vCPUs (Intel Xeon 6975P-C).", "phono3py and FourPhonon, phonon Boltzmann transport with three-phonon scattering and randomly sampled four-phonon processes, after a fit of force constants to given forces (22 atoms, 350 three-phonon q-points): 9.2 min on 16 vCPUs (AMD EPYC).", "Together these used 6.4 vCPU-hours."]}}